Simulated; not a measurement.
{"material": "amorphous Mg₀.₆Ga₀.₄O₁.₂ on GaSb", "family": "amorphous insulators on silicon, germanium and other cubic channels", "design": {"channel": "GaSb", "host": "Mg", "guest": "Ga", "share": 0.4, "nitrogen": 0}, "what": "one cell of amorphous Mg₀.₆Ga₀.₄O₁.₂", "formula": "Ga24Mg36O72", "method": "Quenched from the melt with the learned potential PET-MAD, which also gave the vibrations, and relaxed with its cell in r²SCAN (our DFT code). The gap with vibrations is from one snapshot, so its difference from the gap at rest is noisy. A gap is at Γ. It passes over one filled level for every 20 anions, and up to as many empty ones that are spread over fewer than ten atoms. The optical permittivity is from r²SCAN in VASP.", "check_against_measurements": {"summary": "This method failed its check, against internal photoemission from one group on 12 channels and photoemission from seven groups on silicon. Between channels, a change in the insulator's conduction edge over the channel's valence edge was 0.68 eV off (root mean square), where 0.5 was allowed and predicting no change gives 0.70. A change of insulator was 0.69 eV off for electrons, against 0.64, and 0.87 for holes, against 0.92. Without silica, both were about twice as far off as predicting no change. Against internal photoemission, the conduction edges of insulators other than silica lay 0.5 eV too low on silicon, on average, and 0.5 eV too high on germanium. Barriers for holes were 0.7 eV too high on average, and Al₂O₃'s and HfO₂'s on silicon 0.9 to 2.3 eV too high. Nine of the alloy channels weren't compared, SiGe among them. The channel's gap, which the barrier for electrons subtracts, is unchecked, as are the density, the permittivity and the bonds.", "properties": {}}, "caveats": ["By our own rule, a cell is partly crystallised if its cations' strongest Bragg peak is over half a perfect crystal's. Glassy ones have 0.15 to 0.4 of it, and some lie between.", "The hybrid's gaps of these glasses can miss those of real films by about 2 eV either way. Silica's is 9.9 eV against a measured 8.9 (Afanas'ev and Stesmans, 2000)."], "quench_ps": 14.4, "partly_crystallised": false, "density_g_cm3": 3.89, "optical_permittivity_zz": 3.087, "gap_ev": {"r2scan": 3.127, "hse06": 4.201, "dielectric_dependent_pbe0": 5.644, "dielectric_dependent_pbe0_with_vibrations": 5.353}, "cations": {"Ga": {"anions_around": 4.167, "median_bond_angstrom": 1.861}, "Mg": {"anions_around": 4.778, "median_bond_angstrom": 2.036}}, "largest_force_left_ev_angstrom": 0.425, "structure_from_learned_potential": {"lattice_angstrom": [[11.843, 0.0, 0.0], [0.0, 11.843, 0.0], [0.0, 0.0, 11.843]], "sites_fractional": [["Mg", 0.084, 0.0466, 0.7806], ["O", 0.27, 0.7881, 0.0832], ["Mg", 0.3358, 0.1896, 0.6538], ["Mg", 0.336, 0.7113, 0.7352], ["O", 0.4044, 0.6808, 0.9077], ["O", 0.6139, 0.794, 0.9385], ["Ga", 0.4683, 0.821, 0.9004], ["O", 0.1237, 0.7937, 0.9119], ["O", 0.978, 0.566, 0.442], ["O", 0.9042, 0.0471, 0.8317], ["Mg", 0.8827, 0.744, 0.125], ["Mg", 0.045, 0.2134, 0.0875], ["Ga", 0.5941, 0.1521, 0.7153], ["O", 0.112, 0.8995, 0.2256], ["O", 0.257, 0.3676, 0.839], ["O", 0.1744, 0.3899, 0.4075], ["Mg", 0.5572, 0.0202, 0.497], ["Ga", 0.0692, 0.6841, 0.8128], ["O", 0.8858, 0.1321, 0.6117], ["O", 0.5114, 0.0986, 0.3599], ["Mg", 0.6478, 0.8032, 0.5886], ["Mg", 0.1191, 0.5612, 0.1345], ["Mg", 0.824, 0.6335, 0.4056], ["O", 0.5171, 0.8603, 0.5052], ["Mg", 0.1891, 0.2153, 0.8786], ["Mg", 0.0503, 0.7433, 0.2934], ["Ga", 0.6158, 0.1774, 0.2764], ["O", 0.647, 0.0868, 0.1451], ["O", 0.7924, 0.6284, 0.8028], ["O", 0.5913, 0.6581, 0.6446], ["Mg", 0.8013, 0.0139, 0.6991], ["Mg", 0.1349, 0.4674, 0.7764], ["O", 0.8855, 0.7563, 0.2966], ["O", 0.4132, 0.8617, 0.7608], ["Mg", 0.4083, 0.3404, 0.2943], ["O", 0.8779, 0.3399, 0.4492], ["O", 0.5692, 0.6075, 0.1106], ["O", 0.2139, 0.6178, 0.7837], ["O", 0.0099, 0.4636, 0.2147], ["Mg", 0.7623, 0.2112, 0.5329], ["O", 0.7579, 0.8546, 0.7057], ["O", 0.0944, 0.0945, 0.9621], ["O", 0.483, 0.2638, 0.6984], ["O", 0.3363, 0.7702, 0.3368], ["O", 0.6459, 0.2569, 0.9825], ["Mg", 0.9908, 0.0155, 0.2265], ["Ga", 0.8272, 0.8708, 0.3883], ["Mg", 0.7313, 0.7729, 0.8382], ["O", 0.9288, 0.9927, 0.3919], ["O", 0.8029, 0.5521, 0.5877], ["Mg", 0.2884, 0.1586, 0.1229], ["Ga", 0.691, 0.5537, 0.7043], ["Ga", 0.2951, 0.4181, 0.514], ["O", 0.0433, 0.7009, 0.1294], ["Ga", 0.2212, 0.8869, 0.3348], ["Ga", 0.9921, 0.0584, 0.5253], ["Mg", 0.5812, 0.5348, 0.2558], ["O", 0.2702, 0.7776, 0.5997], ["O", 0.25, 0.5405, 0.0411], ["Mg", 0.8738, 0.5229, 0.9145], ["O", 0.789, 0.7691, 0.5003], ["Mg", 0.1526, 0.2349, 0.3572], ["O", 0.0853, 0.18, 0.4947], ["O", 0.6832, 0.9216, 0.3483], ["O", 0.7465, 0.5228, 0.3031], ["Ga", 0.6606, 0.9411, 0.1983], ["Ga", 0.3788, 0.8899, 0.1192], ["O", 0.3184, 0.0051, 0.201], ["O", 0.6212, 0.4439, 0.7905], ["O", 0.7407, 0.8319, 0.1219], ["Ga", 0.9191, 0.4566, 0.5433], ["Ga", 0.0805, 0.4956, 0.3512], ["O", 0.4054, 0.4936, 0.2227], ["Ga", 0.6211, 0.7434, 0.0846], ["Ga", 0.3629, 0.0829, 0.3307], ["O", 0.0678, 0.9784, 0.6325], ["O", 0.043, 0.177, 0.2507], ["O", 0.4331, 0.4748, 0.6358], ["O", 0.3237, 0.5661, 0.4694], ["O", 0.4317, 0.1961, 0.0718], ["O", 0.9634, 0.9003, 0.0658], ["Mg", 0.8994, 0.2177, 0.7796], ["Mg", 0.2277, 0.695, 0.4655], ["O", 0.0112, 0.7325, 0.6815], ["Mg", 0.5092, 0.7986, 0.353], ["O", 0.1955, 0.2791, 0.0466], ["Ga", 0.951, 0.0254, 0.9765], ["Ga", 0.0912, 0.2744, 0.6177], ["O", 0.4371, 0.948, 0.9874], ["Mg", 0.2451, 0.6801, 0.9484], ["Mg", 0.3667, 0.9042, 0.5616], ["Mg", 0.7706, 0.2162, 0.0814], ["O", 0.8194, 0.33, 0.1904], ["Ga", 0.1102, 0.8293, 0.07], ["O", 0.8556, 0.3549, 0.8906], ["O", 0.0663, 0.2144, 0.7598], ["Ga", 0.851, 0.4819, 0.1835], ["Ga", 0.2816, 0.3975, 0.9886], ["O", 0.7437, 0.1918, 0.3594], ["Ga", 0.7059, 0.3322, 0.8597], ["Mg", 0.5351, 0.0983, 0.9965], ["Ga", 0.5178, 0.3559, 0.5727], ["O", 0.1166, 0.8074, 0.4308], ["O", 0.0266, 0.4142, 0.6457], ["O", 0.7296, 0.2209, 0.7522], ["O", 0.8363, 0.5837, 0.0692], ["Mg", 0.1087, 0.83, 0.5963], ["Mg", 0.4821, 0.6005, 0.5336], ["O", 0.2417, 0.3175, 0.6185], ["Mg", 0.4243, 0.5691, 0.0457], ["O", 0.5376, 0.069, 0.8321], ["O", 0.5232, 0.8463, 0.1844], ["O", 0.271, 0.0991, 0.7862], ["O", 0.4382, 0.4222, 0.9701], ["O", 0.298, 0.2149, 0.2833], ["Mg", 0.7254, 0.3677, 0.3673], ["O", 0.028, 0.5499, 0.8783], ["O", 0.5158, 0.6334, 0.3718], ["O", 0.6664, 0.0763, 0.5997], ["Ga", 0.4015, 0.0161, 0.7758], ["O", 0.2906, 0.9891, 0.4298], ["O", 0.5709, 0.3272, 0.2417], ["Ga", 0.3516, 0.6072, 0.3133], ["Mg", 0.8567, 0.714, 0.6478], ["Mg", 0.4425, 0.4105, 0.7958], ["O", 0.9007, 0.1208, 0.0894], ["O", 0.1784, 0.6102, 0.2986], ["Mg", 0.9007, 0.2424, 0.3112], ["Mg", 0.5257, 0.3253, 0.0703], ["O", 0.4232, 0.0521, 0.6175], ["O", 0.656, 0.3451, 0.5184], ["O", 0.4147, 0.3333, 0.4567]]}, "structure_after_r2scan": {"lattice_angstrom": [[12.081, 0.045, 0.115], [0.045, 11.37, -0.006], [0.115, -0.006, 11.499]], "sites_fractional": [["Mg", 0.0345, 0.968, 0.814], ["O", 0.2789, 0.7922, 0.0466], ["Mg", 0.3193, 0.228, 0.7638], ["Mg", 0.3447, 0.666, 0.6812], ["O", 0.4151, 0.6418, 0.8897], ["O", 0.6369, 0.7272, 0.8926], ["Ga", 0.4976, 0.7765, 0.8689], ["O", 0.1217, 0.8045, 0.8655], ["O", 0.9728, 0.5316, 0.4302], ["O", 0.8737, 0.9758, 0.8835], ["Mg", 0.8851, 0.7829, 0.1279], ["Mg", 0.0271, 0.2838, 0.1357], ["Ga", 0.5283, 0.1348, 0.6912], ["O", 0.1308, 0.9029, 0.2145], ["O", 0.2105, 0.3268, 0.8556], ["O", 0.1513, 0.3719, 0.4016], ["Mg", 0.621, 0.0371, 0.4315], ["Ga", 0.077, 0.6732, 0.7826], ["O", 0.872, 0.1374, 0.6326], ["O", 0.5093, 0.1111, 0.3406], ["Mg", 0.6522, 0.8341, 0.5925], ["Mg", 0.0791, 0.5738, 0.0531], ["Mg", 0.8337, 0.6273, 0.4292], ["O", 0.529, 0.8932, 0.4975], ["Mg", 0.1446, 0.1705, 0.9282], ["Mg", 0.0612, 0.7472, 0.2729], ["Ga", 0.6018, 0.1795, 0.2292], ["O", 0.6577, 0.068, 0.1147], ["O", 0.8345, 0.6775, 0.7994], ["O", 0.6152, 0.6787, 0.64], ["Mg", 0.7542, 0.0553, 0.7283], ["Mg", 0.138, 0.4445, 0.7641], ["O", 0.897, 0.7464, 0.2941], ["O", 0.4215, 0.8479, 0.7509], ["Mg", 0.4161, 0.3272, 0.2912], ["O", 0.848, 0.3168, 0.4613], ["O", 0.5725, 0.5595, 0.0887], ["O", 0.2174, 0.5974, 0.7619], ["O", 0.0112, 0.4716, 0.1791], ["Mg", 0.7411, 0.242, 0.5762], ["O", 0.7488, 0.8889, 0.7119], ["O", 0.0887, 0.0026, 0.9835], ["O", 0.4745, 0.2873, 0.7248], ["O", 0.3405, 0.7673, 0.3251], ["O", 0.6556, 0.2873, 0.9864], ["Mg", 0.0094, 0.0079, 0.2598], ["Ga", 0.828, 0.8689, 0.3753], ["Mg", 0.7669, 0.8347, 0.8701], ["O", 0.9108, 0.0046, 0.4018], ["O", 0.8115, 0.5389, 0.5924], ["Mg", 0.3177, 0.1572, 0.1022], ["Ga", 0.7232, 0.5997, 0.7135], ["Ga", 0.2672, 0.4022, 0.4993], ["O", 0.0384, 0.7348, 0.0931], ["Ga", 0.232, 0.8847, 0.3345], ["Ga", 0.9645, 0.0474, 0.547], ["Mg", 0.5848, 0.5317, 0.2565], ["O", 0.2718, 0.7855, 0.5866], ["O", 0.2354, 0.5444, 0.0255], ["Mg", 0.8796, 0.543, 0.8977], ["O", 0.7975, 0.7826, 0.506], ["Mg", 0.1492, 0.2069, 0.3628], ["O", 0.0886, 0.1393, 0.5103], ["O", 0.6905, 0.909, 0.3205], ["O", 0.7489, 0.5265, 0.3086], ["Ga", 0.6579, 0.9147, 0.163], ["Ga", 0.3965, 0.876, 0.1067], ["O", 0.3351, 0.0003, 0.184], ["O", 0.6433, 0.4925, 0.8096], ["O", 0.7372, 0.8074, 0.0688], ["Ga", 0.9186, 0.4315, 0.5455], ["Ga", 0.0812, 0.4907, 0.3255], ["O", 0.3942, 0.4916, 0.2202], ["Ga", 0.6768, 0.6585, 0.0313], ["Ga", 0.368, 0.0785, 0.3235], ["O", 0.9994, 0.9306, 0.6508], ["O", 0.0237, 0.1764, 0.266], ["O", 0.4428, 0.5161, 0.6539], ["O", 0.3038, 0.5568, 0.4776], ["O", 0.4751, 0.2109, 0.1163], ["O", 0.901, 0.9574, 0.1495], ["Mg", 0.9122, 0.2466, 0.7761], ["Mg", 0.1983, 0.6826, 0.4694], ["O", 0.0313, 0.6989, 0.6373], ["Mg", 0.5059, 0.8041, 0.3537], ["O", 0.1875, 0.2698, 0.0737], ["Ga", 0.9341, 0.0345, 0.017], ["Ga", 0.0988, 0.2327, 0.6374], ["O", 0.4661, 0.9089, 0.9662], ["Mg", 0.2559, 0.6824, 0.9127], ["Mg", 0.3816, 0.9189, 0.58], ["Mg", 0.8134, 0.2774, 0.0296], ["O", 0.8442, 0.3236, 0.1865], ["Ga", 0.1356, 0.8579, 0.0468], ["O", 0.8503, 0.3762, 0.8888], ["O", 0.0688, 0.1496, 0.7739], ["Ga", 0.8492, 0.4857, 0.1914], ["Ga", 0.2632, 0.3879, 0.9897], ["O", 0.7118, 0.1772, 0.345], ["Ga", 0.7021, 0.3523, 0.8463], ["Mg", 0.5691, 0.1348, 0.9887], ["Ga", 0.4891, 0.3686, 0.5874], ["O", 0.1123, 0.8215, 0.4224], ["O", 0.0022, 0.3647, 0.6672], ["O", 0.7367, 0.2324, 0.753], ["O", 0.8187, 0.582, 0.0596], ["Mg", 0.1191, 0.8395, 0.5916], ["Mg", 0.5403, 0.5865, 0.5325], ["O", 0.2253, 0.3268, 0.6362], ["Mg", 0.4021, 0.5652, 0.057], ["O", 0.5563, 0.069, 0.8334], ["O", 0.5238, 0.8332, 0.1839], ["O", 0.3138, 0.1123, 0.9124], ["O", 0.417, 0.4103, 0.969], ["O", 0.2933, 0.2108, 0.281], ["Mg", 0.7044, 0.3587, 0.373], ["O", 0.0375, 0.5498, 0.8848], ["O", 0.514, 0.6295, 0.374], ["O", 0.6408, 0.1004, 0.5901], ["Ga", 0.4063, 0.9984, 0.8385], ["O", 0.2968, 0.9909, 0.4326], ["O", 0.5824, 0.3538, 0.2503], ["Ga", 0.3517, 0.6035, 0.3254], ["Mg", 0.8846, 0.7899, 0.6536], ["Mg", 0.4773, 0.4871, 0.8208], ["O", 0.9543, 0.1949, 0.0042], ["O", 0.1702, 0.6171, 0.3032], ["Mg", 0.8712, 0.2039, 0.3281], ["Mg", 0.5388, 0.3698, 0.0758], ["O", 0.3834, 0.0724, 0.6827], ["O", 0.6275, 0.378, 0.527], ["O", 0.4011, 0.3335, 0.4633]]}, "run_times": ["r²SCAN and HSE06 on the channel's crystal in our DFT code (8 atoms): 64 s on 16 vCPUs (AMD EPYC).", "melt, quench and vibrations of the glass with PET-MAD, 6 runs (132 atoms): 2,598 to 3,046 s each on 4 vCPUs (AMD EPYC).", "r²SCAN relaxation of the glass in our DFT code, 6 runs (132 atoms): 172 to 951 s each on 16 vCPUs (AMD EPYC, Intel Xeon).", "levels of the glass in our DFT code, once with HSE06 and twice with dielectric-dependent PBE0, 6 runs (132 atoms): 370 to 1,791 s each on 16 vCPUs (AMD EPYC, Intel Xeon).", "melt and quench of the insulator on the channel with PET-MAD, 10 runs (298 atoms): 902 to 1,756 s each on 16 vCPUs (AMD EPYC, Intel Xeon).", "r²SCAN relaxation of the stack in our DFT code, 10 runs (298 atoms): 430 to 1,107 s each on 16 vCPUs (AMD EPYC, Intel Xeon)."]}